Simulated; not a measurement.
{"material": "amorphous SiO₂/largely crystalline HfO₂ with an oxide layer of 75% V and 25% Ta", "family": "dipole layers between amorphous silica and largely crystalline hafnia", "design": {"dopant": "Ta", "codopant": "V", "share": 75}, "added_cations_1e14_per_cm2": {"Ta": 1.81, "V": 5.44}, "method": "Learned potentials made this structure. NEP89 quenched the two films, and PET-MAD relaxed them, and then, with every mass set to 25 u, melted the middle of the stack at 5000 K, held it at 3200 K for 4.5 ps, cooled it to 1400 K in 9 ps and then to 100 K, and relaxed it. r²SCAN at 500 eV (PAW, Γ point, dipole correction) then relaxed it for up to 12 steps, towards 0.12 eV/Å. Atoms tagged 0 stayed where the potentials put them, and those tagged 2 moved as one body. The undoped stacks' and crystalline oxides' values were calculated beforehand in the DFT code, with the same PAW files. A threshold shift is the vacuum step of a blank, which is the same stack with a layer of HfO₂, less this stack's.", "check_against_measurements": "This method missed its check: for six elements, differences between mean shifts were 0.32 V off, where 0.25 was allowed and predicting no change gives 0.44. That supports a large change's direction, and not its size. The other quantities are unchecked. No measured shift was compared for V.", "limits": "There is no silicon channel, gate metal or fixed charge, and the layer was put at the interface by hand. The potentials have no explicit long-range electrostatics. PET-MAD's energies favour large dipoles more than r²SCAN's do, so it probably exaggerates differences between layers. The slab's free faces can set its gap. The melt's height is fixed by an assumed volume for each oxide, which the added thickness mostly repeats.", "note": "This is one small glass. Its step scatters from glass to glass by 0.6 to 1.2 V, depending on the layer, so only the mean of many is a prediction. A state's shares are as the DFT code divides it among the atoms, and another division would give other shares.", "zero_of_the_shifts": "The blank only adds HfO₂ to HfO₂, which should shift nothing, yet its vacuum step lies 0.26 ± 0.05 V from that of the stack with no layer, for an unknown cause. So the zero of these shifts is unsure by about that much, and those from the blank were mostly more negative than the measured ones.", "threshold_shift_of_all_cells_V": {"mean": -0.383, "standard_error": 0.068, "cells": 124, "mean_from_the_stack_with_no_layer": -0.123}, "left_out_of_the_mean_because": "the gap was under 0.2 eV", "r2SCAN": {"vacuum_step_hafnia_less_silica_eV": -1.794, "slab_gap_eV": 0.057, "highest_filled_state_shares": {"O": 0.91, "Si": 0.06, "Hf": 0.0, "V": 0.02, "Ta": 0.0}, "lowest_empty_state_shares": {"O": 0.26, "Si": 0.0, "Hf": 0.03, "V": 0.7, "Ta": 0.01}, "threshold_shift_V": 0.398, "largest_force_left_eV_per_angstrom": 0.053, "dopants": {"Ta": {"effective_coordination_number": 4.47, "oxygen_bond_angstrom": 1.899, "share_of_its_oxygens_on_Si": 0.38, "share_of_its_oxygens_on_Hf": 0.12}, "V": {"effective_coordination_number": 4.05, "oxygen_bond_angstrom": 1.733, "share_of_its_oxygens_on_Si": 0.08, "share_of_its_oxygens_on_Hf": 0.72}}, "Si_O_Si_bridges": 45, "oxygens_on_one_Si": 6, "O_O_bonds": 0}, "structure_from_the_learned_potentials": {"cell_angstrom": [10.5, 10.5, 30.0], "elements": "O O Si O Si O O O O O Si Si O O O O O O O Si O O Si O O O O O Si O O O O Si O Si O Si O O Si O O O Si O O O Si O Si Si Si Si Si O O O O O O O O O Si Si Si Si O Si O Si O O O Hf O O O O O O O Hf Hf O O O O O Hf Hf O O O O O O Hf Hf O O Hf O Hf O O Hf Hf O Hf Hf O O Hf O Hf O O Hf O O O O O O Hf O Hf O O Hf O O O Hf O Hf Hf O O Hf Hf O V V O O V O O Ta O O V V O O O O Ta O O O O O O O O V O O", "tags": "1110110010000111110001001100101010111010100110110100000000110000011111112122121211122221112122111121111112211221122212222121222211221112112221121111111111111111111111111111", "positions_angstrom": [[2.056, 3.774, 11.694], [0.157, 3.893, 9.757], [1.129, 0.648, 9.185], [2.556, 7.418, 8.719], [0.841, 2.965, 11.034], [3.051, 3.402, 15.914], [2.048, 0.667, 7.892], [3.734, 3.728, 5.959], [1.308, 9.649, 9.806], [0.396, 8.59, 7.675], [4.088, 7.032, 8.369], [5.14, 9.681, 6.84], [4.251, 5.845, 7.281], [4.614, 1.215, 14.502], [5.168, 0.167, 12.063], [7.52, 4.146, 12.55], [0.122, 7.349, 9.867], [1.241, 6.179, 11.814], [7.866, 5.01, 7.57], [4.957, 4.532, 6.643], [5.914, 10.472, 8.041], [8.292, 10.364, 9.237], [1.022, 4.642, 8.532], [4.654, 8.32, 7.579], [8.576, 1.876, 10.698], [6.347, 9.061, 10.244], [7.579, 8.41, 7.87], [7.849, 2.363, 8.309], [6.678, 2.921, 13.151], [9.134, 9.117, 5.798], [10.311, 2.636, 12.255], [1.551, 3.405, 7.62], [7.162, 4.322, 9.927], [1.189, 8.236, 9.023], [7.197, 9.142, 12.728], [10.317, 6.728, 11.315], [4.801, 8.086, 12.006], [7.139, 3.821, 8.389], [3.828, 5.672, 11.69], [9.204, 5.132, 5.427], [2.382, 5.231, 11.146], [6.347, 9.361, 5.764], [3.873, 10.435, 6.167], [2.264, 5.164, 9.502], [5.881, 9.286, 11.786], [7.524, 7.031, 5.683], [6.516, 6.246, 11.623], [1.485, 1.665, 10.35], [2.306, 0.413, 6.309], [2.778, 1.329, 12.65], [7.704, 5.474, 6.021], [7.001, 9.549, 8.865], [0.225, 5.644, 5.814], [2.143, 3.384, 6.079], [7.676, 8.526, 6.245], [5.615, 3.677, 7.86], [6.231, 4.824, 5.614], [2.024, 1.841, 5.575], [4.962, 6.708, 9.647], [10.224, 1.205, 8.599], [0.423, 7.21, 5.358], [0.58, 5.734, 7.408], [1.295, 9.807, 5.643], [1.266, 4.502, 5.25], [0.193, 8.676, 6.083], [5.011, 6.673, 11.258], [7.592, 5.101, 11.261], [8.752, 1.381, 9.191], [9.074, 5.72, 11.182], [9.071, 1.586, 12.205], [5.265, 2.653, 12.456], [4.312, 1.33, 12.828], [9.187, 6.918, 22.916], [0.106, 3.758, 16.688], [7.437, 9.67, 24.689], [5.69, 8.381, 24.31], [3.934, 0.334, 21.047], [2.192, 4.398, 22.726], [4.105, 8.317, 20.677], [3.941, 1.988, 24.748], [5.833, 5.803, 19.367], [5.736, 0.308, 19.097], [7.169, 8.263, 20.415], [9.194, 3.139, 24.314], [0.439, 0.554, 23.215], [5.695, 4.389, 22.729], [0.443, 1.988, 24.743], [0.584, 5.953, 18.088], [0.09, 1.022, 17.302], [7.442, 3.105, 20.816], [9.188, 8.382, 24.308], [0.419, 1.413, 19.44], [3.935, 9.672, 24.684], [7.439, 7.23, 24.736], [8.506, 5.152, 18.842], [0.48, 0.264, 21.106], [3.913, 5.528, 21.128], [9.06, 0.169, 19.229], [7.439, 5.799, 23.209], [1.93, 4.4, 17.258], [7.393, 0.346, 21.112], [4.393, 7.798, 17.694], [5.702, 9.586, 20.671], [7.738, 2.612, 17.158], [2.195, 9.375, 20.617], [3.936, 7.232, 24.735], [3.939, 4.427, 24.681], [2.139, 4.164, 20.598], [7.439, 1.662, 19.383], [0.435, 9.673, 24.68], [3.938, 5.801, 23.209], [3.991, 6.743, 19.422], [7.666, 5.68, 21.069], [7.443, 1.986, 24.75], [3.94, 0.554, 23.222], [0.441, 4.428, 24.677], [5.606, 4.129, 20.596], [5.693, 9.64, 22.731], [2.19, 6.92, 22.912], [5.694, 3.136, 24.316], [2.192, 1.668, 22.927], [2.615, 8.745, 15.814], [5.689, 6.914, 22.919], [2.183, 7.734, 19.244], [2.187, 9.644, 22.726], [9.192, 4.393, 22.726], [2.192, 3.14, 24.312], [5.692, 1.665, 22.934], [0.952, 9.921, 16.191], [9.297, 2.669, 19.095], [9.19, 1.668, 22.93], [7.441, 0.551, 23.222], [0.388, 8.375, 20.599], [0.323, 8.62, 17.638], [6.35, 3.258, 14.728], [2.188, 8.384, 24.305], [9.527, 0.061, 12.49], [3.974, 1.511, 19.262], [0.438, 5.803, 23.204], [7.444, 4.426, 24.684], [9.183, 9.643, 22.729], [9.316, 4.151, 20.597], [9.031, 9.271, 20.609], [0.44, 7.232, 24.731], [9.603, 2.376, 16.679], [7.644, 6.452, 19.404], [3.848, 2.997, 20.729], [1.996, 0.926, 15.42], [0.443, 7.436, 18.833], [7.744, 1.71, 13.132], [5.672, 2.798, 19.054], [6.964, 6.794, 15.913], [5.225, 7.25, 15.245], [8.017, 7.914, 14.904], [3.453, 1.731, 15.695], [3.706, 7.487, 16.187], [9.144, 7.503, 19.368], [7.195, 7.253, 17.652], [1.978, 2.845, 18.76], [9.433, 2.005, 15.157], [8.947, 9.031, 13.457], [8.046, 5.169, 15.604], [2.197, 0.227, 19.122], [0.508, 2.922, 20.87], [2.811, 6.075, 16.297], [4.011, 1.265, 17.206], [5.844, 4.923, 16.758], [0.443, 5.44, 20.976], [2.906, 5.128, 18.894], [6.986, 3.915, 16.164], [9.851, 7.786, 12.467], [10.117, 9.508, 14.886]]}, "structure_after_r2SCAN": {"cell_angstrom": [10.5, 10.5, 30.0], "elements": "O O Si O Si O O O O O Si Si O O O O O O O Si O O Si O O O O O Si O O O O Si O Si O Si O O Si O O O Si O O O Si O Si Si Si Si Si O O O O O O O O O Si Si Si Si O Si O Si O O O Hf O O O O O O O Hf Hf O O O O O Hf Hf O O O O O O Hf Hf O O Hf O Hf O O Hf Hf O Hf Hf O O Hf O Hf O O Hf O O O O O O Hf O Hf O O Hf O O O Hf O Hf Hf O O Hf Hf O V V O O V O O Ta O O V V O O O O Ta O O O O O O O O V O O", "tags": "1110110010000111110001001100101010111010100110110100000000110000011111112122121211122221112122111121111112211221122212222121222211221112112221121111111111111111111111111111", "positions_angstrom": [[2.128, 3.776, 11.679], [0.188, 3.876, 9.767], [1.171, 0.649, 9.214], [2.556, 7.418, 8.719], [0.932, 2.952, 11.007], [3.413, 3.49, 16.037], [2.048, 0.667, 7.892], [3.734, 3.728, 5.959], [1.328, 9.644, 9.813], [0.396, 8.59, 7.675], [4.088, 7.032, 8.369], [5.14, 9.681, 6.84], [4.251, 5.845, 7.281], [4.908, 1.233, 14.617], [5.288, 0.205, 12.145], [7.67, 4.154, 12.565], [0.124, 7.369, 9.878], [1.191, 6.129, 11.816], [7.866, 5.01, 7.57], [4.957, 4.532, 6.643], [5.914, 10.472, 8.041], [8.306, 10.373, 9.182], [1.022, 4.642, 8.532], [4.654, 8.32, 7.579], [8.489, 1.834, 10.751], [6.409, 9.091, 10.284], [7.579, 8.41, 7.87], [7.849, 2.363, 8.309], [6.859, 2.958, 13.258], [9.134, 9.117, 5.798], [10.376, 2.615, 12.19], [1.551, 3.405, 7.62], [7.158, 4.302, 9.935], [1.189, 8.236, 9.023], [7.298, 9.142, 12.778], [10.298, 6.736, 11.312], [4.883, 8.121, 12.05], [7.139, 3.821, 8.389], [3.782, 5.774, 11.7], [9.204, 5.132, 5.427], [2.378, 5.248, 11.14], [6.347, 9.361, 5.764], [3.873, 10.435, 6.167], [2.26, 5.18, 9.498], [5.973, 9.313, 11.837], [7.524, 7.031, 5.683], [6.473, 6.175, 11.66], [1.625, 1.657, 10.36], [2.306, 0.413, 6.309], [2.947, 1.445, 12.885], [7.704, 5.474, 6.021], [7.001, 9.549, 8.865], [0.225, 5.644, 5.814], [2.143, 3.384, 6.079], [7.676, 8.526, 6.245], [5.615, 3.677, 7.86], [6.231, 4.824, 5.614], [2.024, 1.841, 5.575], [4.967, 6.76, 9.662], [10.25, 1.251, 8.724], [0.423, 7.21, 5.358], [0.58, 5.734, 7.408], [1.295, 9.807, 5.643], [1.266, 4.502, 5.25], [0.193, 8.676, 6.083], [5.013, 6.713, 11.274], [7.591, 5.091, 11.26], [8.739, 1.393, 9.227], [9.034, 5.78, 11.118], [9.137, 1.583, 12.206], [5.44, 2.691, 12.587], [4.476, 1.374, 12.959], [9.601, 7.094, 23.041], [0.49, 3.862, 16.79], [7.852, 9.847, 24.814], [6.104, 8.558, 24.434], [4.351, 0.512, 21.177], [2.606, 4.575, 22.851], [4.529, 8.511, 20.718], [4.355, 2.164, 24.873], [6.22, 5.97, 19.493], [6.152, 0.489, 19.228], [7.566, 8.434, 20.519], [9.608, 3.316, 24.439], [0.853, 0.731, 23.34], [6.109, 4.566, 22.854], [0.857, 2.165, 24.868], [0.957, 6.067, 18.275], [0.394, 1.108, 17.376], [7.858, 3.279, 20.966], [9.602, 8.559, 24.433], [0.819, 1.574, 19.54], [4.349, 9.849, 24.809], [7.853, 7.407, 24.861], [8.896, 5.35, 18.973], [0.887, 0.449, 21.223], [4.304, 5.712, 21.243], [9.468, 0.331, 19.354], [7.853, 5.976, 23.334], [2.303, 4.51, 17.359], [7.809, 0.524, 21.241], [4.613, 7.887, 17.724], [6.11, 9.769, 20.797], [8.139, 2.778, 17.226], [2.596, 9.541, 20.738], [4.35, 7.409, 24.86], [4.353, 4.604, 24.806], [2.546, 4.336, 20.71], [7.851, 1.843, 19.531], [0.849, 9.85, 24.805], [4.352, 5.978, 23.334], [4.378, 6.897, 19.514], [8.044, 5.855, 21.196], [7.857, 2.162, 24.875], [4.354, 0.731, 23.346], [0.855, 4.605, 24.802], [6.025, 4.315, 20.726], [6.107, 9.817, 22.856], [2.604, 7.097, 23.036], [6.108, 3.313, 24.441], [2.606, 1.845, 23.052], [2.861, 8.818, 15.768], [6.103, 7.091, 23.044], [2.549, 7.855, 19.44], [2.601, 9.821, 22.851], [9.606, 4.57, 22.851], [2.606, 3.316, 24.437], [6.106, 1.842, 23.059], [1.182, 9.98, 16.18], [9.683, 2.842, 19.222], [9.604, 1.845, 23.055], [7.855, 0.728, 23.348], [0.775, 8.555, 20.728], [0.752, 8.725, 17.709], [6.612, 3.353, 14.843], [2.602, 8.561, 24.43], [9.619, 0.059, 12.454], [4.388, 1.684, 19.39], [0.852, 5.98, 23.329], [7.858, 4.603, 24.809], [9.597, 9.82, 22.854], [9.722, 4.334, 20.72], [9.433, 9.445, 20.734], [0.854, 7.409, 24.856], [9.98, 2.484, 16.722], [8.016, 6.652, 19.514], [4.255, 3.18, 20.846], [2.356, 0.99, 15.662], [0.83, 7.577, 18.962], [7.925, 1.742, 13.276], [6.098, 2.984, 19.192], [7.207, 6.899, 16.057], [5.483, 7.297, 15.317], [8.194, 8.047, 15.019], [3.813, 1.812, 15.836], [3.944, 7.577, 16.205], [9.546, 7.691, 19.479], [7.511, 7.4, 17.786], [2.377, 2.99, 18.882], [9.809, 2.153, 15.191], [9.067, 9.076, 13.496], [8.326, 5.314, 15.644], [2.605, 0.385, 19.255], [0.911, 3.098, 20.973], [3.051, 6.166, 16.322], [4.445, 1.413, 17.345], [6.198, 5.038, 16.887], [0.847, 5.62, 21.109], [3.303, 5.281, 18.981], [7.327, 4.032, 16.235], [9.887, 7.775, 12.505], [10.324, 9.587, 14.882]]}, "run_times": ["melt and quench of 2 cells with the learned potential PET-MAD, 64 runs (172 atoms): 4,335 to 5,712 s each on 4 vCPUs (AMD EPYC).", "r²SCAN relaxation, 128 runs (172 atoms): 114 to 1,247 s each on 16 vCPUs (AMD EPYC, Intel Xeon).", "HSE06 single point, 4 runs (172 atoms): 740 to 2,369 s each on 16 vCPUs (AMD EPYC, Intel Xeon)."]}